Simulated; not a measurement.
{"defect": "Mg in place of Hf", "place": "2.9 Å from the electrode's outer plane at interface 1", "stack": "monoclinic HfO₂(001) between Ti₃AlC(001) electrodes", "series": ["Mg in place of the oxide's cation, in a stack of monoclinic HfO₂(001) between Ti₃AlC(001) electrodes, by its depth", "Impurities in place of the oxide's cation at interface 1, in a stack of monoclinic HfO₂(001) between Ti₃AlC(001) electrodes, by the element", "Mg in place of the oxide's cation at the interface, for monoclinic HfO₂ between electrodes, by the electrode"], "model": "The clean cell has 276 atoms and an area of 132 Å², with sides of 11.5 and 11.6 Å. It repeats the electrode and the oxide with no vacuum, so it's a shorted capacitor with two interfaces, whose outer planes of metal are 18.8 Å apart. The electrode is 5 atomic planes of cubic antiperovskite Ti₃AlC(001), ending in its planes of Ti and Al, as a stand-in for TiAlC. It's strained by −1.7% and −3.0% in the plane, to fit the oxide, which has r²SCAN's lattice. The oxide has its exact formula, with no further oxygen for the electrode. From interface 1 to 2, its planes of 10 cations have 10, 20, 20, 20, 20, 20 and 10 O atoms before, between and after them. The learned potential PET-MAD annealed its faces from 2200 K, with springs that kept the electrode whole and the layers from mixing. r²SCAN took the lowest of 2 such stacks, tried 14 local disturbances on it (none of the last round lowered it by over 0.06 eV), and relaxed its atoms and period. It is one model, and a real interface has many structures.", "method": "Plane-wave PAW DFT, with waves that fade out about a cutoff of 510 eV and end at 561, a shifted 2×2×1 k-mesh and 0.2 eV of Gaussian smearing, extrapolated to none. The meta-GGA r²SCAN relaxed all the atoms. The screened hybrid HSE06, the meta-GGA LAK and the GGA PBEsol are single points on its structures. Each functional's last run had a search for lower electronic states, and a free spin unless a note says otherwise. A hybrid gives the oxide the widest gap of these, and is the least suited to the metal. The learned potential PET-MAD relaxed 12 starts at this site. r²SCAN relaxed 3 of the resulting forms. Before r²SCAN's lowest form was chosen, another learned potential relaxed 64 distortions of the best so far, and r²SCAN relaxed 3 of the new forms that it gave. The lattice is the clean stack's. Every formation energy includes r²SCAN's step to a 4×4×1 mesh, which is +0.00 eV. The oxide's band edges are its bulk's in the same functional, lined up by the potential at its inner atoms. The cell is neutral, so any charge on the defect comes from the electrodes, whose Fermi level sets it. Every value is for this cell's 7.5 × 10¹³ defects per cm², with no correction to a lone defect. Inside the oxide that density favours smaller charges, lowers a positive defect's levels and raises a negative one's. No value has vibrations or temperature.", "known_errors": "Against 10 measured barriers for electrons, in stacks with stoichiometric interfaces, HSE06 was 1.34 eV off on average (42% of their size), mostly too low. That failed our check, as it did no better between like cases than predicting no change. Against 8 measured barriers for electrons, in stacks with oxidised interfaces, HSE06 was 0.80 eV off on average (25% of their size), mostly too low. That failed our check, as it did no better between like cases than predicting no change. A defect's shift of the barrier had the measured sign in 9 of 9 cases in HSE06, as a median over sites, though 7 of those medians were under 0.1 eV. No formation energy or size of a shift was checked. Where this model's barriers differ from a real gate's, a defect inside the oxide can take another charge there, and its energy differs by about its charge times that. In r²SCAN, doubling the cell's area (at one k-point) lowered the formation energies of charged defects inside the oxide by 0.07 to 0.21 eV in HfO₂ (four cases, averaging 3.5% of their mean size) and by 0.4 to 0.5 eV in SiO₂ (three, 23%). It moved two in amorphous Al₂O₃ by −0.1 and +0.7 eV, the second of which had rebuilt the small cell's glass, and two at an interface by up to 0.06 eV. A harder search, from other random starts, agreed within 0.02 eV in 22 of 23 sampled cases, and lowered one O vacancy in a glass by 1.4 eV (23%). Both used only PET-MAD. Further starts from another learned potential lowered 5 of 50 cases by over 0.1 eV, by a median of 0.4 eV (19%) and up to 4.8, and the method says whether this case had those. No search annealed, so a lower form can still be missed, above all in a glass.", "notes": ["In PBEsol the oxide's inner atoms hold a little charge at the Fermi level, in the tails of the electrode's states or in states of their own.", "With a free spin HSE06 makes a false magnet of this electrode (0.12 μB on its average atom), so its values here have no spin.", "In LAK and r²SCAN the spins of far atoms differ from the clean stack's, which adds noise to that energy."], "conventions": "A formation energy exchanges atoms with hcp Mg and hcp Hf. A solid element has its r²SCAN structure and no spin, and a hybrid's energy for a metal is a doubtful zero. Edges and peaks count from the Fermi level, and the near atoms' places from the defect, with z rising through the oxide from interface 1 to 2. The barrier runs from the Fermi level to the oxide's conduction edge. The bands' shift fades towards a far electrode because the two are shorted. The barrier's shift follows that of the bands back to the nearer interface, and a positive one raises the electrode's effective work function. A peak is one in the density of Kohn–Sham states on the oxide's atoms near the defect, between −5 and +2.8 eV, and isn't a charge transition level. An orbital of both spins that lay wholly on those atoms would count as two states.", "the_site_in_the_clean_stack_in_r²SCAN": [{"atom": "Hf114", "bonds_angstrom": ["O 2.03", "O 2.04", "O 2.05", "O 2.11", "O 2.24", "O 2.38"], "bader_charge": 2.55}], "formation_energy_eV": {"HSE06": 0.24, "LAK": 0.45, "r²SCAN": 0.42, "PBEsol": 0.41}, "electron_barrier_of_the_clean_interface_eV": {"HSE06": 0.85, "LAK": 0.69, "r²SCAN": 0.57, "PBEsol": 0.41}, "shift_of_that_barrier_eV": {"HSE06": 0.3, "LAK": 0.3, "r²SCAN": 0.29, "PBEsol": 0.25}, "agreement_of_the_functionals": {"formation_energy": "the same sign in all, with a spread of 0.21 eV, or 55% of its mean size", "shift_of_the_barrier": "the same sign in all, with a spread of 0.05 eV, or 18% of its mean size"}, "relaxed_structure": {"r²SCAN": {"bonds_angstrom": {"Mg277": {"O120": 1.95, "O99": 1.96, "O104": 2.03, "O134": 2.04}}, "largest_move_of_a_host_atom_angstrom": {"within 5 Å": 0.3, "beyond": 0.18}, "near_atoms_angstrom": {"Mg277": [0.0, 0.0, 0.0], "O120": [-1.7, -0.77, 0.56], "O99": [1.63, -0.14, -1.08], "O104": [-0.6, 1.65, -1.01], "O134": [-0.15, 0.84, 1.85], "O123": [2.29, -0.13, 1.39], "O129": [0.52, -2.42, 1.4], "Hf140": [-2.08, 0.33, 2.33], "Hf108": [3.24, 0.68, -0.17], "Ti86": [1.57, -0.81, -2.84], "Hf143": [1.55, 1.3, 2.8], "Al93": [-1.17, -0.82, -3.17], "Hf110": [-1.23, 3.29, -0.16], "O125": [-2.54, 2.25, 1.01], "Ti92": [-1.15, 1.87, -2.85], "Hf111": [-3.4, -1.41, -0.06], "O98": [2.73, 2.42, -1.22]}}}, "other_minima_without_the_electronic_search": {"r²SCAN": [{"eV_higher": 0.21, "bonded_to": "five O"}, {"eV_higher": 0.71, "bonded_to": "six O", "spin_in_the_oxide_muB": 0.1}, {"eV_higher": 1.01, "bonded_to": "four O", "spin_in_the_oxide_muB": 0.4}]}, "electrons": {"HSE06": {"oxide_edges_nearest_the_defect_in_the_clean_stack_eV": {"valence": -4.83, "conduction": 0.85}, "those_edges_as_the_layer_of_defects_shifts_them_eV": {"valence": -4.67, "conduction": 1.01}, "peaks_that_it_adds_in_that_gap": "none found", "bader_electrons_gained_by_the_electrode": -0.32, "bader_charges": {"Mg277": 1.76, "O120": -1.4, "O99": -1.44, "O104": -1.44, "O134": -1.42}, "their_changes_from_the_clean_stack": {"O120": -0.03, "O99": -0.04, "O104": -0.04, "O134": -0.05}, "shift_of_the_oxide's_bands_eV_by_distance_from_that_interface": {"4 Å": 0.17, "7 Å": 0.2, "10 Å": 0.15, "12 Å": 0.09, "15 Å": 0.05}}, "LAK": {"oxide_edges_nearest_the_defect_in_the_clean_stack_eV": {"valence": -4.11, "conduction": 0.69}, "those_edges_as_the_layer_of_defects_shifts_them_eV": {"valence": -3.94, "conduction": 0.86}, "peaks_that_it_adds_in_that_gap": "none found", "bader_electrons_gained_by_the_electrode": -0.34, "bader_charges": {"Mg277": 1.76, "O120": -1.4, "O99": -1.43, "O104": -1.42, "O134": -1.42}, "their_changes_from_the_clean_stack": {"O120": -0.03, "O99": -0.04, "O104": -0.04, "O134": -0.05}, "spin_on_the_near_atoms_muB": 0.02, "shift_of_the_oxide's_bands_eV_by_distance_from_that_interface": {"4 Å": 0.17, "7 Å": 0.2, "10 Å": 0.15, "12 Å": 0.1, "15 Å": 0.05}}, "r²SCAN": {"oxide_edges_nearest_the_defect_in_the_clean_stack_eV": {"valence": -4.01, "conduction": 0.57}, "those_edges_as_the_layer_of_defects_shifts_them_eV": {"valence": -3.86, "conduction": 0.73}, "peaks_that_it_adds_in_that_gap": "none found", "bader_electrons_gained_by_the_electrode": -0.3, "bader_charges": {"Mg277": 1.76, "O120": -1.38, "O99": -1.42, "O104": -1.41, "O134": -1.4}, "their_changes_from_the_clean_stack": {"O120": -0.04, "O99": -0.05, "O104": -0.04, "O134": -0.05}, "spin_on_the_near_atoms_muB": 0.03, "shift_of_the_oxide's_bands_eV_by_distance_from_that_interface": {"4 Å": 0.16, "7 Å": 0.19, "10 Å": 0.14, "12 Å": 0.09, "15 Å": 0.05}}, "PBEsol": {"oxide_edges_nearest_the_defect_in_the_clean_stack_eV": {"valence": -3.56, "conduction": 0.41}, "those_edges_as_the_layer_of_defects_shifts_them_eV": {"valence": -3.43, "conduction": 0.55}, "peaks_that_it_adds_in_that_gap": "none found", "bader_electrons_gained_by_the_electrode": -0.26, "bader_charges": {"Mg277": 1.74, "O120": -1.33, "O99": -1.37, "O104": -1.36, "O134": -1.34}, "their_changes_from_the_clean_stack": {"O120": -0.04, "O99": -0.05, "O104": -0.05, "O134": -0.06}, "spin_on_the_near_atoms_muB": 0.0, "shift_of_the_oxide's_bands_eV_by_distance_from_that_interface": {"4 Å": 0.14, "7 Å": 0.16, "10 Å": 0.12, "12 Å": 0.07, "15 Å": 0.04}}}, "run_times": ["search of the defect's forms with the learned potential PET-MAD (276 atoms): 192 s on 16 vCPUs (AMD EPYC).", "relaxation with r²SCAN (276 atoms): 187 s on 16 vCPUs (AMD EPYC).", "single point with r²SCAN, 3 runs (276 atoms): 1,720 to 7,716 s each on 32 vCPUs (AMD EPYC, AMD EPYC 9755).", "relaxation with r²SCAN, 7 runs (276 atoms): 1,048 to 3,116 s each on 32 vCPUs (AMD EPYC, AMD EPYC 9755).", "relaxations with a learned potential, and not DFT (276 atoms): 11 s on one shared H100.", "single point with r²SCAN (276 atoms): 109 s on one H200.", "single point with r²SCAN (276 atoms): 9,832 s on 60 vCPUs (Intel Xeon).", "single point with HSE06, 2 runs (276 atoms): 100 to 821 s each on one H200.", "run in the DFT code that needed a larger machine (276 atoms): 4,287 s on 32 vCPUs (Intel Xeon).", "single point with HSE06 (276 atoms): 102 s on one H100.", "single point with LAK, 2 runs (276 atoms): 1,757 to 3,505 s each on 32 vCPUs (AMD EPYC, Intel Xeon).", "single point with PBEsol, 2 runs (276 atoms): 1,761 to 2,855 s each on 32 vCPUs (AMD EPYC, Intel Xeon)."]}